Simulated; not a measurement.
{"formula": "ScWMn", "space_group": "Imma", "property": "relaxed structure and formation energy", "method": {"name": "r²SCAN", "program": "dft", "known_error": "On magnetic metals in our tests, it missed measured formation enthalpies by 0.08 eV per atom and volumes by 2% on average."}, "notes": ["A learned potential took the relaxation's first steps, and DFT finished it. No distortion of lower symmetry was looked for, except any that an order of spins or orbitals brings, so the crystal may be unstable against one.", "The values with spin–orbit coupling rest on a further run, with no atom moved and the spins started along c. All the others leave it out.", "The hull is built from a list of measured and predicted phases of these elements, in the same method. Most of those were relaxed by a learned potential and then loosely by DFT, which in a few left the potential's cell as it was.", "In our tests the cohesive energies of 22 transition metals missed by 0.4 eV per atom on average, and a compound carries its elements' errors in proportion.", "The states at the Fermi level are averaged over about 0.1 eV.", "Our list of phases has no other structure of this formula, so none was compared.", "r²SCAN can give a metal moments that are too large, or that the real one lacks, and can choose the wrong order."], "values": {"formation_energy_eV_per_atom": 0.046, "energy_above_hull_meV_per_atom": 115, "cohesive_energy_eV_per_atom": 5.03, "band_gap_eV": 0.0, "states_at_fermi_level_per_eV_per_atom": 0.79, "unenhanced_sommerfeld_coefficient_mJ_per_K2_per_mol_of_atoms": 1.85, "density_g_per_cm3": 9.31, "volume_Å3_per_atom": 16.87, "magnetic_order": "antiferromagnetic", "kind_of_order_is_decided_in_this_method": true, "net_moment_μB_per_formula_unit": 0.0, "formation_energy_with_spin_orbit_eV_per_atom": 0.054, "band_gap_with_spin_orbit_eV": 0.0, "states_at_fermi_level_with_spin_orbit_per_eV_per_atom": 0.81, "dimensions_of_bonding": 3, "is_polar": false, "nearest_neighbours_Å": {"W–W": 2.57, "W–Mn": 2.62, "Sc–Mn": 3.04}, "neighbours": {"Sc": "6 Mn (4 at 3.04 and 2 at 3.08 Å), 6 W (2 at 3.06 and 4 at 3.09 Å) and 4 Sc (2 at 3.17 and 2 at 3.24 Å)", "W": "2 W at 2.57 Å, 4 Mn at 2.62 Å and 6 Sc (2 at 3.06 and 4 at 3.09 Å) [icosahedron]", "Mn": "4 W at 2.62 Å, 2 Mn at 2.65 Å and 6 Sc (4 at 3.04 and 2 at 3.08 Å) [icosahedron]"}, "lowest_mixture_of_other_formulas": [{"formula": "ScMn2", "space_group": "Fd-3m", "share_of_atoms": 0.5, "formation_energy_eV_per_atom": -0.138, "structure_is_by_analogy": true}, {"formula": "W", "share_of_atoms": 0.333}, {"formula": "Sc", "share_of_atoms": 0.167}], "energy_above_that_mixture_meV_per_atom": 115}, "structure": {"cell": {"a": 5.307, "b": 5.144, "c": 7.414}, "sites": [["Sc", "4e", 0, 0.25, 0.6249], ["W", "4a", 0, 0, 0], ["Mn", "4c", 0.25, 0.25, 0.25]], "relaxed_in": "r²SCAN", "before_relaxation": {"source": "a calculated one from the Alexandria database", "space_group": "Imma", "cell": {"a": 5.153, "b": 5.307, "c": 7.141}, "sites": [["Sc", "4e", 0, 0.25, 0.6201], ["W", "4a", 0, 0, 0], ["Mn", "4c", 0.25, 0.25, 0.25]]}}, "notes_on_the_results": {"notes": ["The formation energy is relative to hcp Sc (ferromagnetic in r²SCAN, unlike the real metal; the moments lower it by about 40 meV per atom), bcc W and antiferromagnetic δ-Mn (lower in r²SCAN than its usual form)."]}, "run_times": {"relaxation_and_ground_state": ["The learned potential PET-OMat, first guess at the structure, which DFT may not use (6 atoms): 7 s on 4 vCPUs (Intel Xeon).", "r²SCAN single point, 6 runs (6 atoms): from 6 s (8×8×8 k-mesh, light settings) to 23 s (384 k-points, spin-polarised, light settings) on 4 vCPUs (AMD EPYC), summing to 1.7 min.", "r²SCAN single point, 14 runs (spin-polarised): from 6 s to 53 s (both of those: 12 atoms, 192 k-points, light settings) on 16 vCPUs, summing to 4.5 min.", "r²SCAN relaxation, 4 runs (spin-polarised): from 63 s (6 atoms, 432 k-points, 10 steps) to 1.8 min (12 atoms, 200 k-points, 7 steps) on 16 vCPUs, summing to 5.9 min.", "r²SCAN single point with band energies (12 atoms, 420 k-points, bands at 205 k-points, spin-polarised): 29 s on 16 vCPUs (AMD EPYC).", "r²SCAN single point with density of states (12 atoms, 96 k-points, 768-point k-mesh for the density of states, spin-polarised): 12 s on 16 vCPUs (AMD EPYC).", "r²SCAN+SOC single point with density of states (12 atoms, 96 k-points, 768-point k-mesh for the density of states): 7.3 min on 16 vCPUs (Intel Xeon).", "Together these used 5.0 vCPU-hours."]}}